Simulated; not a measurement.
{"formula": "K3GdF6", "space_group": "P2_1/c", "property": "the optical frequencies, with the atoms that move in each", "method": {"name": "lattice dynamics at Γ, starting from the crystal as relaxed in LAK", "program": "VASP 6.6.1", "run_in": "LAK", "as_run": ["VASP calculated the vibrations at Γ from displacements in LAK, for the relaxed crystal, in its magnetic order."], "in_general": "The harmonic frequencies at the zone centre of the primitive cell are calculated in the ground state's own method and magnetic order, for a metal or an insulator. They leave out the longitudinal shift, anharmonicity and the rest of the zone, so they can't show that a crystal is stable. Against 15 or more crystals' measurements, r²SCAN's and HSE06's highest frequency was typically 2 or 3% off, more if soft. Our DFT code gives the force constants, or VASP the forces on displaced atoms, from which our own scripts take them. The scripts impose the crystal's symmetry and the acoustic sum rule, and find the modes."}, "notes": ["VASP calculated the vibrations at Γ from displacements in LAK, for the relaxed crystal, in its magnetic order."], "structure": {"cell": {"a": 6.311, "b": 6.594, "c": 10.695, "beta": 123.69}, "sites": [["K", "2a", 0, 0, 0], ["K", "4e", 0.2168, 0.0583, 0.7404], ["Gd", "2d", 0.5, 0, 0.5], ["F", "4e", 0.1627, 0.1821, 0.4464], ["F", "4e", 0.2397, 0.7303, 0.4164], ["F", "4e", 0.4022, 0.0708, 0.2695]], "relaxed_in": "LAK", "starting_structure": "a calculated one from the Materials Project"}, "values": {"lowest_optical_vibration_at_Γ_in_cm⁻¹": 28, "highest_vibration_at_Γ_without_the_longitudinal_shift_in_cm⁻¹": 462}, "notes_on_the_results": {"notes": ["Optical vibrations at Γ in cm⁻¹, each with the element that has the largest share of its kinetic energy: 28 (46% F), 41 (50% F), 57 (65% F), 59 (78% F), 61 (55% Gd), 70 (38% F), 79 (67% K), 82 (73% F), 85 (64% F), 93 (57% K), 107 (53% K), 109 (47% K), 111 (66% F), 116 (72% K), 116 (73% K), 121 (49% K), 129 (44% K), 131 (49% F), 133 (53% F), 136 (58% F), 137 (62% K), 141 (59% F), 151 (40% K), 156 (67% F), 158 (78% K), 161 (57% K), 164 (50% K), 166 (66% K), 168 (66% F), 176 (47% K), 182 (54% F), 189 (77% K), 196 (69% F), 202 (65% F), 205 (85% F), 216 (52% K), 216 (94% F), 222 (87% F), 223 (72% F), 225 (58% F), 225 (96% F), 229 (51% F), 233 (83% F), 245 (69% F), 246 (99% F), 352 (86% F), 356 (85% F), 358 (85% F), 363 (100% F), 373 (82% F), 373 (100% F), 376 (100% F), 383 (85% F), 388 (83% F), 398 (99% F), 458 (100% F), 462 (100% F). In a polar crystal these are the transverse frequencies.", "Each element's frequency in cm⁻¹, if one of its atoms moved in every primitive cell, all in step, with the other atoms held, as a root mean square over sites and directions: K 150, Gd 173 and F 257. The root mean square of all the frequencies at Γ, with the three acoustic ones as zero, is 222 cm⁻¹."]}, "run_times": {"this_calculation": ["VASP, LAK forces in one displaced cell for Γ phonons, 36 runs (20 atoms, 24 k-points, spin-polarised): 21 min to 1.7 h each on 16 vCPUs, summing to 30 h."]}}